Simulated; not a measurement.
{"formula": "Sr3P2S8", "space_group": "R-3c", "property": "large polarons", "method": {"name": "r²SCAN+rVV10, by Fröhlich's model and Feynman's solution of it, from the band masses, the Born charges and the vibrations at Γ, with the response to a field in r²SCAN", "program": "dft", "known_error": "In our tests on six simple semiconductors and halides, the electrons' coupling lay within 20% of the value that follows from measurements in five (listed by Devreese, arXiv:cond-mat/0004497) and was half of it in CuCl (whose measured phonon we took from memory), and holes, edges of d or f bands and compounds of Pb, Bi or Po weren't tested."}, "notes": ["Masses are in electron masses, at the polar phonons' energy from each band edge, and α is the Fröhlich coupling. The model leaves out short-range forces, which can trap a carrier whatever its α.", "Here k is in the reciprocal vectors of the cell that is given.", "The remaining notes are on the crystal's structure and ground state.", "The gap in r²SCAN+rVV10 is typically 20 to 30% too narrow, by our tests."], "structure": {"cell": {"a": 9.213, "c": 27.458}, "sites": [["Sr", "18e", 0.3184, 0, 0.25], ["P", "12c", 0, 0, 0.1588], ["S", "12c", 0, 0, 0.0833], ["S", "36f", 0.0357, 0.2253, 0.683]], "relaxed_in": "r²SCAN+rVV10", "starting_structure": "a guess, made by putting other elements into another crystal's structure, and relaxing or resizing it with learned potentials"}, "values": {"electron_frohlich_coupling": 3.38, "electron_polaron_binding_meV": 83, "electron_polaron_mass_m_e": 2.4, "hole_frohlich_coupling": 5.36, "hole_polaron_binding_meV": 139, "hole_polaron_mass_m_e": null, "mean_longitudinal_polar_phonon_meV": 24}, "ground_state": {"method": "r²SCAN+rVV10", "program": "dft", "energy_above_hull_meV_per_atom": 0, "magnetic_order": "none"}, "notes_on_the_results": {"notes": ["ε∞ is 4.01 and ε₀ is 8.01, and 1/ε∞ − 1/ε₀, as a mean over directions, is 0.125. The longitudinal polar modes that screen most lie between 14 and 72 meV. One mean stands for them only roughly.", "Electrons, at a point near k = (0.5, 0, 0): the conductivity mass is 1.1, and α uses ⟨√m⟩² = 1.1. Summed over the polar modes, α is 3.38, and with a mean phonon of 24 meV the length √(ħ/2mω) is 11.9 Å. The polaron is bound by 83.3 meV, and its mass is 2.4.", "Holes, at a point near k = (0.41, 0, 0.15): the conductivity mass is 3.1, and α uses ⟨√m⟩² = 3.0. Summed over the polar modes, α is 5.36, and with a mean phonon of 24 meV the length √(ħ/2mω) is 7.4 Å. The polaron is bound by 139 meV, and its mass is 18. With the band's anisotropy, the coupling adds to the polaron's mass, to first order, as α = 6.29 would in a round band. By direction and band, the masses run from about 1.8 to 8.9 or more, so one mass stands for them only roughly. The polaron's mass counts as no value, since at so strong a coupling it rises steeply with any error in α, and the carrier may trap itself.", "Each band within 0.12 eV of an edge is calculated out to 0.4 Å⁻¹ from it, and interpolated smoothly between the calculated directions. The conductivity mass is from the carriers' mean squared speed in those bands, by Boltzmann's weights. Their kT is set to two fifths of the phonons' energy, so that a parabolic band's current would be carried at that energy.", "For the coupling and the range of masses, a band is taken as a parabola in each direction, which understates α and the polaron's mass where it flattens further out. Where it doesn't reach the phonons' energy, the parabola is fitted where it comes nearest to that, and is rough. In the coupling, a split-off band counts by its Boltzmann factor at 300 K, or is left out if it's over 0.04 eV away and flat in some direction. A polaron's mass is the conductivity mass times the factor that Feynman's whole solution gives for the ellipsoid that best fits its band.", "The remaining notes are on the crystal's structure and ground state.", "An estimate puts this formula's other structure higher. It rests on a stored DFT result in the DFT code's r²SCAN, shifted by a fit to the scale of the DFT code's r²SCAN+rVV10. Only the shift depends on a structure that a learned potential relaxed."]}, "run_times": {"this_property": ["r²SCAN+rVV10 finite-difference Γ-point phonons with their ground state (26 atoms, 16 k-points): 86 s on 16 vCPUs (AMD EPYC).", "r²SCAN DFPT permittivity and Born charges with their ground state (26 atoms, 16 k-points, further k-points of its own for the field's response): 20 s on 16 vCPUs (AMD EPYC).", "r²SCAN+rVV10 single point with band energies, 2 runs (26 atoms, 16 k-points): 22 s (bands at 197 k-points) and 34 s (bands at 204 k-points) on 16 vCPUs (AMD EPYC).", "r²SCAN+rVV10 single point with band energies, 2 runs (26 atoms, 16 k-points, bands at 1 k-point): 10 to 11 s each on 4 vCPUs (AMD EPYC).", "Together these used 45 vCPU-minutes."]}}